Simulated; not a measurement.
{"formula": "Ba6TeS5", "space_group": "C2/m", "property": "orbital make-up of the electronic states", "method": {"name": "r²SCAN+rVV10, with Löwdin's projections of the states", "program": "our DFT code", "known_error": "In our tests on 61 crystals, our DFT code and VASP agreed within 0.05 eV on a centre and 1 point on a share nine times in ten, but another choice of orbitals often changes a share by 10 to 60% of itself, and typically moves a centre by 0.1 eV, or by 0.3 for an early metal's d and 0.7 for a metal's p."}, "notes": ["Our DFT code projects the states on free atoms' orbitals, made orthogonal by Löwdin's method, and our own script averages over energy, so counts and shares are approximate.", "A shell's centre is the mean energy of the middle 80% of its filled states, over all its element's atoms, and its marks are the means around their 10% and 90% points. Its count includes its share of the bonds, so a formally empty shell has one too.", "Energies are from the valence-band top, and states are counted down to −17 eV. A shell may have gaps between its marks, so its centre is a mean and needn't be a level. Weight in a distant band can pull a mark far out, and the centre too.", "The shares of the highest filled and the lowest empty state are means over any states that are degenerate with them. Those within 0.3 eV can differ, since a flatter band nearby can outweigh that state.", "The rest of the states lies in shells that aren't named, such as most elements' outer s, or in no orbital, as between the atoms. Most metals' empty p shells aren't projected on, so their neighbours' counts and shares take in part of that weight.", "The empty d shell of Ba is projected on for the shares, and not for the counts.", "The d shell of Ba is wide enough to take in part of the neighbours' states, so its weight in the filled states can be too high.", "These states are calculated without spin–orbit coupling, which would split Ba 5p and Te 5p.", "The remaining notes are on the crystal's structure and ground state.", "The gap in r²SCAN+rVV10 is typically 20 to 30% too narrow, by our tests.", "With spin–orbit coupling a gap in r²SCAN+rVV10 is usually too narrow, so it needn't be nearer the real one than the gap without."], "structure": {"cell": {"a": 7.965, "b": 13.789, "c": 7.955, "beta": 109.55}, "sites": [["Ba", "4i", 0.2614, 0, 0.7402], ["Ba", "8j", 0.2397, 0.3255, 0.7443], ["Te", "2a", 0, 0, 0], ["S", "2d", 0, 0.5, 0.5], ["S", "4g", 0, 0.333, 0], ["S", "4h", 0, 0.1642, 0.5]], "relaxed_in": "r²SCAN+rVV10", "starting_structure": "a calculated one from the Alexandria database"}, "values": {"filled_shells": {"Ba 5p": {"electrons_per_atom": 6.0, "centre_eV": -11.89, "lower_mark_eV": -12.5, "upper_mark_eV": -10.9}, "Te 5s": {"electrons_per_atom": 1.8, "centre_eV": -8.88, "lower_mark_eV": -10.8, "upper_mark_eV": -8.8}, "Te 5p": {"electrons_per_atom": 5.4, "centre_eV": -0.58, "lower_mark_eV": -1.6, "upper_mark_eV": -0.2}, "S 3p": {"electrons_per_atom": 5.5, "centre_eV": -1.01, "lower_mark_eV": -1.6, "upper_mark_eV": -0.5}}, "shares_within_0.3_eV_of_the_valence_band_top_percent": {"Te 5p": 48, "S 3p": 39, "Ba 5d": 9, "the rest": 4}, "shares_within_0.3_eV_of_the_conduction_band_bottom_percent": {"Ba 5d": 95, "S 3p": 2, "the rest": 3}, "shares_of_the_highest_filled_state_percent": {"S 3p": 49, "Te 5p": 44, "Ba 5d": 3, "the rest": 3}, "shares_of_the_lowest_empty_state_percent": {"Ba 5d": 98, "the rest": 2}}, "ground_state": {"method": "r²SCAN+rVV10", "program": "our DFT code", "energy_above_hull_meV_per_atom": 27, "magnetic_order": "none"}, "notes_on_the_results": {"notes": ["The highest energy at which Ba 5p holds most of the states is −11.65 eV, and the next band begins 0.85 eV above that."]}, "run_times": {"this_property": ["Our DFT code, r²SCAN+rVV10 single point with density of states, 2 runs (12 atoms, 4×4×4 k-mesh, 648-point k-mesh for the density of states): 44 to 45 s each on 16 vCPUs (AMD EPYC).", "Of these, the runs added for the analysis of the shells (methods run: r²SCAN+rVV10) used 12 vCPU-minutes.", "Of these, the runs added for the analysis of the band edges (methods run: r²SCAN+rVV10) used 12 vCPU-minutes.", "A calculation may also rest on runs that weren't added for it."]}}